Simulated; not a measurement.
{"formula": "B6O", "space_group": "R-3m", "property": "relaxed structure and ground state", "method": {"name": "rev-vdW-DF2", "program": "VASP 6.6.1", "in_general": "The crystal is relaxed with density functional theory in VASP, a plane-wave PAW code, using rev-vdW-DF2, a nonlocal van der Waals functional, with spin. DFT starts from a learned potential's guess (PET-MAD or PET-OMat) where that lies near the starting structure, and from the starting structure too where the guess goes far. A few collinear magnetic orders are tried wherever a moment survives, and the relaxation keeps the starting symmetry unless such an order lowers it. All this is at 0 K, for perfectly ordered crystals, without zero-point energy, spin–orbit coupling or a Hubbard U. VASP gives the energies, forces and stresses, and our own optimiser moves the atoms and the cell, with the stress corrected for the finite cutoff."}, "structure": {"cell": {"a": 5.383, "c": 12.279}, "sites": [["B", "18h", 0.1105, 0.8895, 0.3873], ["B", "18h", 0.1582, 0.8418, 0.1403], ["O", "6c", 0, 0, 0.1212]], "relaxed_in": "rev-vdW-DF2", "starting_structure": "a measured one from the Crystallography Open Database", "before_relaxation": {"space_group": "R-3m", "cell": {"a": 5.374, "c": 12.331}, "sites": [["B", "18h", 0.1123, 0.8877, 0.3877], ["B", "18h", 0.152, 0.848, 0.138], ["O", "6c", 0, 0, 0.125]]}}, "values": {"volume_Å3_per_atom": 7.34, "density_g_per_cm3": 2.61, "formation_energy_eV_per_atom": -0.734, "band_gap_eV": 1.98, "least_direct_gap_eV": 1.98, "magnetic_order": "none"}, "measured": ["Measured at an unlisted temperature: a = 5.374 Å and c = 12.331 Å (AIP Conference Proceedings 231, 201, 1991; COD 1540089). The relaxed volume is 0.1% smaller. In the measured cell, the relaxed fractional coordinates put every atom within 0.07 Å of its measured place."], "notes_on_the_results": {"notes": ["Relaxed B₆O: space group R-3m, 14 atoms in the primitive cell, 7.34 Å³ per atom, 2.61 g/cm³", "Neighbours: B1 has 6 B (1 at 1.69, 4 at 1.78 and 1 at 1.81 Å). B2 has 1 O at 1.49 Å and 5 B (2 at 1.76, 2 at 1.78 and 1 at 1.81 Å). O has 3 B at 1.49 Å.", "Formation energy: −0.734 eV per atom, from α-rhombohedral B (space group R-3m) and O₂ molecules.", "Magnetism: no moments survive from a start with parallel spins.", "Band gap (rev-vdW-DF2): 1.98 eV, direct, at the zone-boundary point k = (0, 0, 1.5). Here k is in the reciprocal axes of the conventional cell."]}, "run_times": {"this_calculation": ["VASP, rev-vdW-DF2 single point, 2 runs (14 atoms): 21 s (4×4×4 k-mesh, spin-polarised, light settings) and 41 s (6×6×6 k-mesh) on 16 vCPUs (Intel Xeon).", "The learned potential PET-OMat, finite-difference Hessian to precondition DFT's relaxation (14 atoms): 7 s on 4 vCPUs (Intel Xeon).", "VASP, rev-vdW-DF2 relaxation (14 atoms, 4×4×4 k-mesh, 3 steps): 62 s on 16 vCPUs (Intel Xeon).", "VASP, rev-vdW-DF2 single point with band energies (14 atoms, 108 k-points, bands at 68 k-points): 52 s on 16 vCPUs (AMD EPYC).", "Together these used 47 vCPU-minutes."]}}